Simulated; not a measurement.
{"formula": "Li4Ag3SrF12", "space_group": "Im-3", "property": "magnetic ground state among collinear orders", "method": {"name": "r²SCAN", "program": "dft", "known_error": "On insulators without a U in our tests, it told rightly whether a magnet has a net moment or is an antiferromagnet in 124 of 135, missed measured ordered moments by 0.4 μB on average, and gave an order to 9 of 22 that really have none. Its competing phases and elements may have used any of our builds. Put on one zero, their energies agreed within 0.13 meV per atom in nine of ten, but about one magnetic run in fifty ended in another state."}, "notes": ["The moments are spins alone, and a site's is that within a sphere whose radius is about 0.4 of its atom's shortest bond."], "caution": "Some of these results are doubtful; see the notes after them.", "values": {"magnetic_order": "ferromagnetic", "kind_of_order_is_decided_in_this_method": false, "net_moment_μB_per_formula_unit": 3.0, "magnetisation_T": 0.16, "site_moments_μB": {"Ag": 0.57, "F": 0.1}, "list_of_orders": [{"order": "parallel spins", "energy_meV_per_magnetic_atom": 0}, {"order": "spins opposed in all of the Ag–Ag pairs at 3.81 Å and none at 5.38 Å", "energy_meV_per_magnetic_atom": 0.2}, {"order": "spins opposed in 1/3 of the Ag–Ag pairs at 3.81 Å and half at 5.38 Å", "energy_meV_per_magnetic_atom": 1.4}, {"order": "spins opposed in 2/3 of the Ag–Ag pairs at 3.81 Å and 2/3 at 5.38 Å", "energy_meV_per_magnetic_atom": 1.8}]}, "structure": {"cell": {"a": 7.614}, "sites": [["Li", "8c", 0.25, 0.25, 0.25], ["Ag", "6b", 0, 0.5, 0.5], ["Sr", "2a", 0, 0, 0], ["F", "24g", 0, 0.185, 0.2948]], "relaxed_in": "r²SCAN", "starting_structure": "a calculated one from the Alexandria database"}, "ground_state": {"method": "r²SCAN", "program": "dft", "energy_above_hull_meV_per_atom": 0}, "notes_on_the_results": {"notes": ["By their coarse meshes of k-points, the list's energies can be several meV off.", "The magnetic order is undecided, since the lowest states are too close to rank with confidence. One of them has opposed spins and no net moment, and the values are for another.", "This is the lowest state found from six collinear starts. The list's distances and energies, per Ag, are from rougher runs with fewer k-points, on the structure relaxed from parallel spins. With the full k-points, and relaxed only where that promised a gain, the best other state lies 0.2 meV per Ag higher. The list leaves out further states, from +1.9 up.", "Without a U, the gap in r²SCAN of a compound with moments on an open d shell can be several times too narrow."]}}